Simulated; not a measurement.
{"formula": "CaCo2BP", "space_group": "I4mm", "property": "plasma frequency and Fermi velocity", "method": {"name": "r²SCAN", "program": "The DFT code and BoltzTraP2 26.3.1", "known_error": "In our tests on 28 metals, its plasma frequencies missed the measured ones by 13% in the median and were mostly too high, most of all in the magnets Fe and FeSn, at 1.7 and 2.6 times the measured."}, "notes": ["BoltzTraP2 interpolated the bands from 264 irreducible k-points. The sums over the Fermi surface are at 300 K, without spin–orbit coupling. The plasma frequency is Drude's, unscreened. All electrons are taken to have one mean free path λ, which isn't calculated. Correlations that make electrons heavier are left out.", "The remaining notes are on the crystal's structure and ground state.", "r²SCAN puts the magnetic metals Cr, Fe and Co too low in energy beside many of their compounds, so one that has been made can seem unstable, most of all where that element is among its competing phases."], "values": {"plasma_frequency_eV": 3.45, "rms_fermi_velocity_1e5_m_per_s": 4.47, "resistivity_times_mean_free_path_1e-16_ohm_m2": 18.9, "lowest_plasma_frequency_eV": 3.18, "highest_plasma_frequency_eV": 3.94, "resistivity_times_mean_free_path_along_best_axis_1e-16_ohm_m2": 16.9, "resistivity_times_mean_free_path_along_worst_axis_1e-16_ohm_m2": 20.1}, "structure": {"cell": {"a": 3.599, "c": 10.374}, "sites": [["Ca", "2a", 0, 0, 0], ["Co", "4b", 0, 0.5, 0.2378], ["B", "2a", 0, 0, 0.6567], ["P", "2a", 0, 0, 0.3537]], "relaxed_in": "r²SCAN", "starting_structure": "a calculated one from the Open Quantum Materials Database"}, "ground_state": {"method": "r²SCAN", "program": "dft", "energy_above_hull_meV_per_atom": 64, "magnetic_order": "none"}, "notes_on_the_results": {"notes": ["The plasma frequency is 3.18 eV in the ab plane and 3.94 along c, with a root mean square of 3.45. On their own k-mesh, these sums have 0.31 states per eV and atom at the Fermi level.", "The resistivity times λ is 20.1 × 10⁻¹⁶ Ω m² in the ab plane and 16.9 along c, with a harmonic mean of 18.9."]}, "run_times": {"this_property": ["r²SCAN single point with band energies, 3 runs (5 atoms, 800 k-points): from 10 s (bands at 108 k-points) to 16 s (bands at 320 k-points) on 4 vCPUs (Intel Xeon), summing to 41 s.", "BoltzTraP2, band interpolation and Boltzmann transport, 2 runs (5 atoms, 4 bands): 5 s (264 irreducible k-points) and 6 s (108 irreducible k-points) on 4 vCPUs (AMD EPYC).", "Together these used 3.5 vCPU-minutes."]}}